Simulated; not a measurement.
{"material": "amorphous Si₆₉Y₃₁ oxynitride with 20% N", "family": "silicate glasses and oxynitrides", "design": {"base": "Si", "second": "Y", "second_percent": 31, "third": null, "third_percent": 0, "fourth": null, "fourth_percent": 0, "nitrogen": 20}, "nominal_atomic_percent": {"N": 12.53, "O": 50.12, "Si": 25.77, "Y": 11.58}, "method": "One cell of this glass, which learned potentials quenched from the melt and DFT then relaxed. One cell's values scatter about the glass's. Springs kept the hot anions from pairing. So fast a quench leaves more disorder than a real glass has, and the composition may really crystallise or unmix. VASP then calculated the cells in r²SCAN+rVV10 at one k-point, without spin. A cell counts as relaxed if no force is over 0.15 eV/Å. A learned potential proposes how the ions follow a strain or a field, and directions in which it slides are pinned. That can leave one cell's modulus a fifth too high. The moduli are Voigt's averages, an upper bound. Neighbours are counted within 1.32 times the cation's usual distance to its three nearest anions, and their means are over the cations. The mean bond length averages each kind of bond's median. The formation energy is from the elements' crystals and molecules, whose runs had their own cutoff and k-meshes, with no correction. The electrons' responses are plain r²SCAN's. The spectrum is of independent electrons on a finer mesh, with the empty bands raised by HSE06's shift. Tauc's line is fitted where α is 30,000 to 200,000 per cm, and no gap is given where it ends well below the cells' lowest transitions. The index is at 633 nm, from ε∞ in a finite field, with that spectrum's dispersion.", "check_against_measurements": {"summary": "Against measurements on dense films and bulk glasses of oxides and oxynitrides, this method's mean error, and its root-mean-square error in a change, were: density 1% low and 5% (45 cases); Young's modulus 18% low and 21% (29 cases); index 1% high and 3% (34 cases); dielectric constant κ 3% low and 37% (76 cases); Tauc gap 13% low and 23% (31 cases, and 1 with no value). Over amorphous materials of all sorts, they were 1% high and 2% for 50 bond lengths, and 1% high and 13% for 53 coordination numbers. No formation energy or thermal conductivity was compared.", "properties": {"density": {"bar": "met", "least_change_taken_as_resolved": "12%"}, "Young's modulus": {"bar": "missed, with an error in a change of 21% (23% among films), against a bar of 11% and 64% for predicting no change", "least_change_taken_as_resolved": "26%"}, "refractive index": {"bar": "missed, with an error in a change of 4.1% among films, against a bar of 3.5% and 19% for predicting no change", "least_change_taken_as_resolved": "7%"}, "dielectric constant κ": {"bar": "missed, with an error in a change of 37% (45% among films), against a bar of 15% and 90% for predicting no change", "least_change_taken_as_resolved": "57%"}, "Tauc gap": {"bar": "missed, with an error in a change of 23%, against a bar of 9% and 39% for predicting no change", "least_change_taken_as_resolved": "26%"}, "mean bond length": {"bar": "missed, with an error in a change of 2.7% among films, against a bar of 2% and 22% for predicting no change", "least_change_taken_as_resolved": "4%"}, "mean coordination number": {"bar": "missed, with an error in a change of 13% (15% among films), against a bar of 10% and 69% for predicting no change", "least_change_taken_as_resolved": "17%"}}}, "atoms_in_the_cell": {"N": 13, "O": 51, "Si": 27, "Y": 11}, "density_g_per_cm3": 3.499, "youngs_modulus_gpa": 119.257, "mean_coordination": 4.763, "mean_bond_length_angstrom": 1.918, "formation_energy_ev_per_atom": -2.795, "static_dielectric_constant": 8.636, "refractive_index": 1.772, "tauc_gap_ev": 5.478, "bulk_modulus_gpa": 89.665, "shear_modulus_gpa": 46.646, "electronic_dielectric_constant": 3.076, "hse06_gap_between_levels_at_gamma_ev": 5.025, "failures": [], "structure_from_the_learned_potential": {"cubic_cell_side_angstrom": 10.934, "positions_angstrom": {"N": [[3.202, 0.195, 1.035], [2.639, 7.248, 2.607], [1.523, 5.528, 6.169], [2.878, 7.257, 10.511], [2.747, 9.491, 9.617], [1.256, 9.839, 2.83], [7.18, 3.809, 3.092], [0.221, 6.616, 2.426], [8.815, 1.807, 1.959], [1.158, 1.73, 2.548], [6.066, 0.479, 1.346], [5.268, 5.077, 1.279], [4.774, 0.396, 9.593]], "O": [[0.046, 3.368, 6.265], [1.607, 4.62, 3.523], [2.716, 7.377, 7.923], [8.176, 6.419, 8.146], [6.408, 10.902, 7.488], [10.631, 0.615, 8.914], [1.424, 10.594, 5.382], [3.657, 10.891, 6.951], [1.821, 3.51, 8.144], [2.593, 2.957, 5.686], [8.951, 1.9, 6.329], [9.939, 3.132, 3.784], [8.132, 9.359, 9.018], [3.672, 4.798, 9.719], [5.608, 8.879, 5.466], [8.537, 2.913, 8.454], [7.449, 8.742, 3.498], [0.333, 8.553, 9.266], [0.657, 8.148, 6.554], [9.385, 6.574, 0.113], [4.721, 5.2, 7.223], [3.056, 7.752, 5.466], [6.858, 6.499, 6.01], [4.104, 0.841, 3.472], [6.737, 7.784, 1.118], [2.153, 1.087, 9.53], [0.551, 0.297, 0.436], [9.545, 6.896, 5.896], [7.487, 1.053, 10.41], [10.037, 9.948, 6.97], [8.139, 8.943, 5.988], [6.18, 4.703, 9.539], [8.574, 6.547, 2.678], [5.069, 6.973, 9.182], [4.573, 9.376, 2.645], [4.811, 9.055, 8.249], [0.32, 2.845, 10.241], [7.008, 0.103, 4.592], [10.145, 0.536, 3.923], [10.295, 4.458, 8.327], [8.715, 4.522, 6.2], [1.074, 5.363, 9.91], [7.52, 3.75, 0.419], [2.364, 4.998, 1.122], [10.349, 8.963, 4.485], [6.019, 6.507, 3.283], [9.619, 4.463, 1.551], [0.789, 8.518, 0.75], [8.728, 10.157, 1.091], [5.227, 2.634, 10.844], [4.645, 4.474, 3.934]], "Si": [[4.87, 5.383, 8.77], [0.677, 4.007, 9.145], [1.634, 3.876, 6.56], [1.784, 5.783, 2.441], [2.535, 5.581, 10.554], [4.897, 10.704, 7.967], [1.582, 0.289, 1.753], [1.926, 7.116, 6.492], [7.868, 0.54, 1.098], [3.72, 8.037, 9.024], [7.243, 7.468, 2.588], [5.846, 1.14, 10.684], [1.235, 8.161, 2.304], [8.28, 6.064, 6.562], [7.026, 9.465, 4.871], [8.306, 3.49, 1.879], [0.324, 10.286, 4.233], [4.6, 10.923, 2.153], [9.723, 6.099, 1.618], [3.234, 0.074, 10.246], [5.831, 4.814, 2.858], [9.915, 8.598, 6.026], [0.612, 1.255, 10.055], [1.573, 8.418, 10.27], [5.9, 4.076, 0.136], [9.467, 3.284, 7.114], [10.445, 1.84, 2.937]], "Y": [[4.792, 6.3, 5.342], [10.667, 5.09, 4.701], [7.974, 1.96, 4.437], [8.496, 0.494, 8.089], [1.14, 10.203, 7.635], [4.58, 7.441, 1.386], [6.82, 8.334, 7.722], [3.63, 9.901, 4.878], [8.538, 4.847, 9.633], [9.395, 8.76, 10.55], [2.981, 2.84, 3.676]]}}, "structure_relaxed_by_dft": {"cubic_cell_side_angstrom": 10.908, "positions_angstrom": {"N": [[3.196, 0.216, 1.044], [2.646, 7.22, 2.613], [1.504, 5.511, 6.16], [2.887, 7.233, 10.479], [2.759, 9.47, 9.613], [1.257, 9.82, 2.825], [7.157, 3.808, 3.082], [0.23, 6.591, 2.432], [8.803, 1.805, 1.946], [1.149, 1.729, 2.552], [6.057, 0.488, 1.351], [5.261, 5.083, 1.259], [4.767, 0.395, 9.574]], "O": [[0.059, 3.33, 6.254], [1.598, 4.592, 3.521], [2.705, 7.367, 7.9], [8.156, 6.39, 8.132], [6.382, 10.896, 7.446], [10.596, 0.615, 8.895], [1.417, 10.568, 5.375], [3.616, 10.852, 6.951], [1.825, 3.506, 8.138], [2.608, 2.952, 5.678], [8.921, 1.885, 6.316], [9.903, 3.136, 3.782], [8.097, 9.33, 8.999], [3.672, 4.781, 9.685], [5.584, 8.849, 5.455], [8.533, 2.899, 8.45], [7.441, 8.734, 3.489], [0.34, 8.552, 9.242], [0.635, 8.119, 6.543], [9.378, 6.559, 0.112], [4.691, 5.156, 7.173], [3.026, 7.744, 5.447], [6.828, 6.479, 5.994], [4.088, 0.838, 3.478], [6.739, 7.778, 1.101], [2.142, 1.098, 9.521], [0.543, 0.295, 0.441], [9.509, 6.875, 5.873], [7.481, 1.036, 10.383], [10.013, 9.929, 6.953], [8.113, 8.933, 5.978], [6.175, 4.678, 9.494], [8.561, 6.532, 2.675], [5.068, 6.944, 9.114], [4.568, 9.351, 2.644], [4.808, 9.043, 8.24], [0.3, 2.853, 10.227], [6.958, 0.113, 4.575], [10.112, 0.535, 3.918], [10.278, 4.461, 8.288], [8.695, 4.499, 6.175], [1.072, 5.361, 9.902], [7.504, 3.739, 0.415], [2.372, 4.964, 1.124], [10.322, 8.93, 4.465], [6.01, 6.504, 3.269], [9.606, 4.447, 1.546], [0.796, 8.481, 0.755], [8.72, 10.127, 1.095], [5.213, 2.626, 10.817], [4.615, 4.491, 3.906]], "Si": [[4.867, 5.348, 8.718], [0.673, 4.011, 9.129], [1.64, 3.866, 6.551], [1.795, 5.756, 2.442], [2.545, 5.561, 10.535], [4.881, 10.69, 7.946], [1.577, 0.298, 1.754], [1.908, 7.096, 6.48], [7.856, 0.536, 1.103], [3.718, 8.021, 8.998], [7.237, 7.46, 2.582], [5.839, 1.136, 10.659], [1.24, 8.136, 2.314], [8.25, 6.038, 6.544], [6.998, 9.447, 4.862], [8.288, 3.48, 1.875], [0.318, 10.262, 4.221], [4.593, 10.902, 2.155], [9.713, 6.08, 1.619], [3.226, 0.087, 10.231], [5.816, 4.814, 2.837], [9.886, 8.575, 6.011], [0.597, 1.261, 10.038], [1.578, 8.394, 10.25], [5.884, 4.068, 0.124], [9.456, 3.268, 7.098], [10.411, 1.842, 2.933]], "Y": [[4.765, 6.299, 5.313], [10.633, 5.077, 4.68], [7.926, 1.964, 4.449], [8.472, 0.482, 8.064], [1.149, 10.181, 7.62], [4.581, 7.434, 1.385], [6.79, 8.292, 7.711], [3.612, 9.88, 4.874], [8.53, 4.832, 9.618], [9.378, 8.741, 10.516], [2.985, 2.833, 3.667]]}}, "run_times": ["melt and quench on the learned potential PET-MAD-S 1.6 (with VASP's single points, to correct its pressure), 6 runs (99 to 102 atoms): 5,055 to 5,480 s each on 4 vCPUs (AMD EPYC).", "r²SCAN+rVV10 relaxation in VASP, 6 runs (99 to 102 atoms): 273 to 534 s each on 16 vCPUs (AMD EPYC).", "r²SCAN response to a field in VASP, 4 runs (99 to 102 atoms): 972 to 1,541 s each on 16 vCPUs (AMD EPYC, Intel Xeon).", "r²SCAN+rVV10 force constants in VASP, 4 runs (99 to 102 atoms): 553 to 830 s each on 16 vCPUs (AMD EPYC, Intel Xeon).", "r²SCAN+rVV10 elastic constants in VASP, 6 runs (99 to 102 atoms): 615 to 1,005 s each on 16 vCPUs (AMD EPYC, Intel Xeon).", "HSE06 levels in VASP, 4 runs (99 to 102 atoms): 128 to 395 s each on 16 vCPUs (AMD EPYC, Intel Xeon).", "r²SCAN optical spectrum in VASP, 4 runs (99 to 102 atoms): 450 to 710 s each on 16 vCPUs (AMD EPYC, Intel Xeon)."]}